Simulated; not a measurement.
{"formula": "Ba3Ta2S8", "space_group": "P2/m", "property": "relaxed structure and formation energy", "method": {"name": "r²SCAN+rVV10", "program": "dft", "known_error": "On compounds with a large volume per atom in our tests, it missed measured formation enthalpies by 0.06 eV per atom and volumes by 1.7% on average. Its competing phases and elements may have used any of our builds. Put on one zero, their energies agreed within 0.13 meV per atom in nine of ten, but about one magnetic run in fifty ended in another state."}, "notes": ["The values with spin–orbit coupling rest on a further run, with no atom moved. All the others leave it out.", "The hull is built from a list of measured and predicted phases of these elements, in the same method. Most of those were relaxed by a learned potential and then loosely by DFT, which in a few left the potential's cell as it was.", "In our tests the cohesive energies of 22 transition metals missed by 0.4 eV per atom on average, and a compound carries its elements' errors in proportion.", "A label such as Ba1 counts that element's sites, in the structure's order.", "The formation energy is relative to bcc Ba, bcc Ta and orthorhombic S₈.", "Our list of phases has no other structure of this formula, so none was compared."], "caution": "Some of these results are doubtful; see the notes after them.", "structure": {"cell": {"a": 11.969, "b": 6.859, "c": 12.598, "beta": 108.95}, "sites": [["Ba", "1a", 0, 0, 0], ["Ba", "2m", 0.0949, 0, 0.365], ["Ba", "2m", 0.4555, 0, 0.3095], ["Ba", "2n", 0.2205, 0.5, 0.6564], ["Ba", "2n", 0.3171, 0.5, 0.0363], ["Ta", "1d", 0.5, 0, 0], ["Ta", "1h", 0.5, 0.5, 0.5], ["Ta", "2m", 0.2292, 0, 0.8276], ["Ta", "2n", 0.2329, 0.5, 0.3235], ["S", "2m", 0.1757, 0, 0.6315], ["S", "2m", 0.3208, 0, 0.0461], ["S", "2n", 0.0764, 0.5, 0.3952], ["S", "2n", 0.4441, 0.5, 0.2991], ["S", "4o", 0.1148, 0.257, 0.8465], ["S", "4o", 0.1871, 0.2479, 0.1977], ["S", "4o", 0.3469, 0.254, 0.4845], ["S", "4o", 0.4086, 0.2421, 0.8541]], "relaxed_in": "r²SCAN+rVV10", "before_relaxation": {"source": "a measured one from the Crystallography Open Database", "space_group": "P2/m", "cell": {"a": 11.957, "b": 6.85, "c": 12.616, "beta": 108.94}, "sites": [["Ba", "1a", 0, 0, 0], ["Ba", "2m", 0.0947, 0, 0.3608], ["Ba", "2m", 0.4608, 0, 0.3107], ["Ba", "2n", 0.2203, 0.5, 0.6587], ["Ba", "2n", 0.3192, 0.5, 0.0397], ["Ta", "1d", 0.5, 0, 0], ["Ta", "1h", 0.5, 0.5, 0.5], ["Ta", "2m", 0.2296, 0, 0.8277], ["Ta", "2n", 0.233, 0.5, 0.3233], ["S", "2m", 0.176, 0, 0.633], ["S", "2m", 0.32, 0, 0.052], ["S", "2n", 0.075, 0.5, 0.398], ["S", "2n", 0.446, 0.5, 0.296], ["S", "4o", 0.107, 0.272, 0.823], ["S", "4o", 0.19, 0.265, 0.195], ["S", "4o", 0.356, 0.256, 0.501], ["S", "4o", 0.417, 0.261, 0.868]]}}, "values": {"formation_energy_eV_per_atom": -1.835, "energy_above_hull_meV_per_atom": 0, "cohesive_energy_eV_per_atom": 5.52, "band_gap_eV": 0.92, "gap_is_direct": false, "least_direct_gap_eV": 1.1, "density_g_per_cm3": 5.25, "volume_Å3_per_atom": 25.08, "magnetic_order": "none", "formation_energy_with_spin_orbit_eV_per_atom": -1.833, "band_gap_with_spin_orbit_eV": 0.9, "least_direct_gap_with_spin_orbit_eV": 1.08, "dimensions_of_bonding": 3, "is_polar": false, "nearest_neighbours_Å": {"Ta–S": 2.29, "Ba–S": 3.16}, "neighbours": {"Ba1": "10 S (4 at 3.23, 4 at 3.24 and 2 at 3.69 Å)", "Ba2": "10 S at 3.17 to 3.49 Å", "Ba3 and Ba5": "11 S at 3.16 to 3.59 Å", "Ba4": "11 S at 3.18 to 3.87 Å", "Ta1 and Ta2": "6 S at 2.40 to 2.45 Å [TaS₆ octahedron, angles 85 to 95°]", "Ta3": "6 S at 2.29 to 2.65 Å [TaS₆ octahedron, uneven bonds, angles 78 to 101°]", "Ta4": "6 S (3 at 2.29 to 2.33 and 3 at 2.64 to 2.65 Å) [TaS₆ octahedron, uneven bonds, angles 79 to 103°]", "S1, S3, S5 and S6": "1 Ta at 2.29 to 2.34 Å and 4 Ba at 3.17 to 3.50 Å", "S2, S7 and S8": "2 Ta at 2.40 to 2.65 Å (79 to 81° apart) and 4 Ba at 3.18 to 3.69 Å", "S4": "2 Ta at 2.40 and 2.64 Å (80° apart) and 4 Ba (1 at 3.16, 2 at 3.43 and 1 at 3.87 Å)"}, "shortest_distances_of_other_pairs_Å": {"Ta–Ta": 3.25, "Ba–Ta": 3.85}, "lowest_mixture_of_other_formulas": [{"formula": "Ba5Ta4S15", "space_group": "C2/m", "share_of_atoms": 0.923, "formation_energy_eV_per_atom": -1.766, "structure_is_from": "our own calculations"}, {"formula": "BaS", "space_group": "Fm-3m", "share_of_atoms": 0.077, "formation_energy_eV_per_atom": -2.448, "structure_is_from": "the Materials Project"}], "energy_above_that_mixture_meV_per_atom": -16}, "measured": ["Measured at an unlisted temperature: a = 11.957 Å, b = 6.850 Å, c = 12.616 Å and β = 108.94° (Onoda and Saeki, Materials Research Bulletin 24, 625, 1989; COD 1530515). The relaxed volume is 0.1% larger. In the measured cell, the relaxed fractional coordinates put every atom within 0.30 Å of its measured place. One Ba atom's 10 nearest S in the measured crystal lie at a mean of 3.44 Å, and in the relaxed one the same atoms lie at a mean of 3.33 Å. One Ta atom's 6 nearest S in the measured crystal lie at a mean of 2.55 Å, and in the relaxed one the same atoms lie at a mean of 2.47 Å. Either the calculation or the measurement may be at fault, since published coordinates are often much less sure than the cell.", "Measured: volume 25.06 Å³/atom (diffraction)."], "notes_on_the_results": {"notes": ["DFT reaches this structure both by itself and after a learned potential has taken the relaxation's first steps. Its relaxation looked for no distortion of lower symmetry, except any that an order of spins or orbitals brings. A separate calculation of its harmonic phonons, in the same method, gave an imaginary mode. That may mean that the crystal would distort at 0 K. These values are for the structure as given.", "Through its 10 to 11 S, each Ba shares faces with 6 to 8 Ba and 2 to 5 Ta, edges with 0 to 2 Ba and 0 to 1 Ta, and corners with 4 to 8 Ba and 3 to 6 Ta. Through their 6 S, Ta1 and Ta2 each share faces with 6 Ba and 2 Ta, and corners with 6 Ba. Through its 6 S, Ta3 shares faces with 6 Ba and 1 Ta, an edge with 1 Ba, and corners with 4 Ba. Through its 6 S, Ta4 shares faces with 6 Ba and 1 Ta, and corners with 6 Ba.", "The relaxed crystal is itself among the listed phases, one from the Materials Project, and the Materials Project or the COD lists a sample in its space group.", "No moments survive from a start with parallel spins.", "The band gap is indirect, from the zone-boundary point k = (0.5, 0, −0.5) to Γ. The least direct gap lies at a point near k = (0.18, 0, −0.18). Here k is in the reciprocal axes of the conventional cell.", "At its size, the gap in r²SCAN+rVV10 is typically 20 to 40% too narrow, by our tests, and can be under half the real one."]}, "run_times": {"relaxation_and_ground_state": ["The learned potential PET-MAD, first guess at the structure, which DFT may not use (39 atoms): 11 s on 4 vCPUs (Intel Xeon).", "r²SCAN+rVV10 single point, 6 runs (39 atoms): from 8 s (12 k-points) to 33 s (64 k-points) on 16 vCPUs (AMD EPYC), summing to 2.1 min.", "r²SCAN+rVV10 relaxation, 3 runs (39 atoms): from 15 s (24 k-points, 2 steps) to 25 s (12 k-points, 7 steps) on 16 vCPUs (AMD EPYC), summing to 57 s.", "r²SCAN+rVV10 single point with band energies, 3 runs (39 atoms, 32 k-points): from 20 s (bands at 10 k-points) to 56 s (bands at 73 k-points) on 16 vCPUs (AMD EPYC), summing to 96 s.", "r²SCAN+rVV10+SOC single point with band energies (39 atoms, 12 k-points, bands at 11 k-points): 44 s on 16 vCPUs (Intel Xeon).", "Together these used 87 vCPU-minutes."]}}